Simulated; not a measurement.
{"formula": "CsS2", "space_group": "I-42d", "property": "refractive index and optical absorption", "method": {"name": "r²SCAN+rVV10 by independent particles, moved to HSE06's gap, without excitons, local fields, phonons or spin–orbit coupling", "program": "dft", "known_error": "In our tests on 54 crystals with direct gaps over 1.2 eV, it missed the refractive index measured below the gap by 3% on average, while Abbe numbers were about a quarter too high, and absorption near the edge was often only half the measured."}, "notes": ["Local fields, which are strong in a molecule or a molecular ion, would lower the index most along its bonds, and can halve the birefringence.", "The onsets share the error of HSE06's gap. In our tests on 150 semiconductors to which it gave 1 to 4 eV, HSE06 missed the measured gap by 0.3 eV on average, and was up to about 1 eV too narrow in ionic ones.", "The remaining notes are on the crystal's structure and ground state.", "The gap in r²SCAN+rVV10 is typically 20 to 30% too narrow, by our tests."], "structure": {"cell": {"a": 11.379, "c": 13.015}, "sites": [["Cs", "8c", 0, 0, 0.168], ["Cs", "8d", 0.2991, 0.25, 0.125], ["S", "16e", 0.0729, 0.2359, 0.3133], ["S", "16e", 0.1043, 0.6604, 0.641]], "relaxed_in": "r²SCAN+rVV10", "starting_structure": "a guess, made by putting other elements into another crystal's structure, and relaxing or resizing it with learned potentials"}, "values": {"refractive_index_at_long_wavelengths": 1.92, "electronic_permittivity": 3.7, "refractive_index_at_589_nm": 2.0, "refractive_index_at_589_nm_by_polarisation": {"across c": 2.07, "along c": 1.84}, "birefringence_at_long_wavelengths": 0.188, "birefringence_at_589_nm": 0.23, "abbe_number": 15, "onset_of_direct_absorption_at_1_per_μm_eV": 3.14, "onset_above_band_gap_eV": 0.32, "onset_of_direct_absorption_at_10_per_μm_eV": 3.75, "direct_absorption_at_589_nm_per_μm": 0, "efficiency_of_an_ideal_solar_cell_0.5_μm_thick_by_direct_absorption_percent": 3.5}, "ground_state": {"method": "r²SCAN+rVV10", "program": "dft", "energy_above_hull_meV_per_atom": 37, "magnetic_order": "none"}, "notes_on_the_results": {"notes": ["Every transition is moved up by 0.81 eV, which makes the least direct gap 2.82 eV, as in HSE06. That is also its band gap.", "The transition across r²SCAN+rVV10's least direct gap, at Γ, is forbidden or nearly so: its Kane energy 2|p|²/m is under 0.01 eV. The first transition at that point whose mean Kane energy is 1 eV or more lies 1.53 eV higher.", "Direct absorption that is under 1 per μm, but can still matter in a thick piece, begins at the least direct gap of 2.82 eV.", "The polarisations' onsets lie close together: their spread, from where one reaches 1 per μm to where all do, is 0.04 eV.", "Up to 10 eV, the mean ε₂, smoothed by 0.1 eV, has 5 peaks, of which the lowest in energy and the most prominent are 2.9 at 4.3 eV, 4.0 at 6.5 eV, 3.6 at 7.4 eV and 5.3 at 9.1 eV.", "Sunlight (AM1.5G) offers 3.0 mA/cm² above the band gap of 2.82 eV, of which a film 500 nm thick on a mirror, with no reflection at its front, absorbs 1.5. With only the radiative loss of a perfect absorber with that gap, a film's efficiency would be 3.5%."]}, "run_times": {"this_property": ["HSE06 single point with band energies (24 atoms, 16 k-points, bands at 2 k-points): 38 s on 32 vCPUs (Intel Xeon).", "r²SCAN+rVV10 single point with independent-particle optics (24 atoms, 3×3×3 k-mesh, 227 bands, k·p interpolation between the k-points): 3.4 min on 4 vCPUs (Intel Xeon).", "r²SCAN+rVV10 single point with independent-particle optics (24 atoms, 3×3×3 k-mesh, 1 k-point for the optics, 49 empty bands): 1.9 min on 4 vCPUs (Intel Xeon).", "Together these used 41 vCPU-minutes."]}}